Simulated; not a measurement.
{"formula": "Cs2Bi2PaS6", "space_group": "C2/m", "property": "relaxed structure and formation energy", "method": {"name": "r²SCAN+rVV10", "program": "dft", "known_error": "On compounds of Pa to Cm in our tests, with or without rVV10, it missed over 50 measured formation enthalpies by 0.07 to 0.08 eV per atom and 147 volumes by 2.2% on average. Its competing phases and elements may have used any of our builds. Put on one zero, their energies agreed within 0.13 meV per atom in nine of ten, but about one magnetic run in fifty ended in another state."}, "notes": ["A learned potential took the relaxation's first steps, and DFT finished it. No distortion of lower symmetry was looked for, except any that an order of spins or orbitals brings, so the crystal may be unstable against one.", "The values with spin–orbit coupling rest on a further run, with no atom moved and the spins started along c. All the others leave it out. With Pa to Cm we haven't tested the coupling's effect on the formation energy against measurement, and it can differ much between functionals and between programs.", "The hull is built from a list of measured and predicted phases of these elements, in the same method. Most of those were relaxed by a learned potential and then loosely by DFT, which in a few left the potential's cell as it was.", "In our tests the cohesive energies of Th to Cm missed by up to 1 eV per atom.", "Without spin–orbit coupling, which lowers free atoms of Tl, Pb, Bi and Po, the cohesive energy is too high.", "A label such as S1 counts that element's sites, in the structure's order.", "Our list of phases has no other structure of this formula, so none was compared.", "Few compounds of Pa have been made, so a missing competing phase is likelier than usual.", "A partly filled 5f shell has several states in r²SCAN, and a calculation can end in one that is up to 0.1 eV per atom above the lowest, with another gap and another ranking of the magnetic orders.", "The moments on protactinium are the spins alone, without the orbital moment, which opposes the spin and is usually as large or larger. The real moments on protactinium, and their order, may be quite different, or they may vanish.", "Protactinium has no stable isotope, so this crystal is radioactive.", "Its two gaps alone don't show whether spin–orbit coupling has inverted the bands.", "With spin–orbit coupling a gap in r²SCAN+rVV10 is usually too narrow, unless the bands are inverted, so it needn't be nearer the real one than the gap without.", "r²SCAN+rVV10 can choose the wrong magnetic order, or give one to a crystal that really has none."], "caution": "Some of these results are doubtful; see the notes after them.", "values": {"formation_energy_eV_per_atom": -1.216, "energy_above_hull_meV_per_atom": 40, "cohesive_energy_eV_per_atom": 4.12, "band_gap_eV": 0.77, "gap_is_direct": false, "least_direct_gap_eV": 0.81, "density_g_per_cm3": 5.16, "volume_Å3_per_atom": 32.4, "magnetic_order": "ferromagnetic", "kind_of_order_is_decided_in_this_method": false, "net_moment_μB_per_formula_unit": 1.0, "formation_energy_with_spin_orbit_eV_per_atom": -1.15, "band_gap_with_spin_orbit_eV": 0.09, "dimensions_of_bonding": 3, "is_polar": false, "nearest_neighbours_Å": {"Pa–S": 2.75, "Bi–S": 2.82, "Cs–S": 3.49}, "neighbours": {"Cs": "6 S (2 at 3.49, 2 at 3.50 and 2 at 3.51 Å)", "Bi": "6 S (2 at 2.82, 2 at 2.83 and 2 at 2.84 Å) [BiS₆ octahedron, angles 84 to 94°]", "Pa": "6 S (2 at 2.75 and 4 at 2.76 Å) [PaS₆ octahedron, angles 87 to 93°]", "S1": "1 Pa at 2.75 Å, 2 Bi at 2.84 Å and 2 Cs at 3.49 Å", "S2": "1 Pa at 2.76 Å, 2 Bi at 2.82 and 2.83 Å and 2 Cs at 3.50 and 3.51 Å"}, "lowest_mixture_of_other_formulas": [{"formula": "CsPaS3", "space_group": "Pm-3m", "share_of_atoms": 0.455, "formation_energy_eV_per_atom": -1.846, "structure_is_from": "Alexandria"}, {"formula": "Cs2Bi4S7", "space_group": "P2_1/m", "share_of_atoms": 0.394, "formation_energy_eV_per_atom": -0.772, "structure_is_by_analogy": true}, {"formula": "CsBiS2", "space_group": "R-3m", "share_of_atoms": 0.121, "formation_energy_eV_per_atom": -0.935, "structure_is_by_analogy": true}, {"formula": "Bi", "share_of_atoms": 0.03}], "energy_above_that_mixture_meV_per_atom": 40}, "structure": {"cell": {"a": 7.087, "b": 12.287, "c": 8.545, "beta": 106.69}, "sites": [["Cs", "4g", 0, 0.1699, 0], ["Bi", "4h", 0, 0.3328, 0.5], ["Pa", "2c", 0, 0, 0.5], ["S", "4i", 0.2594, 0, 0.3153], ["S", "8j", 0.2258, 0.1628, 0.6847]], "relaxed_in": "r²SCAN+rVV10", "before_relaxation": {"source": "a calculated one from the Alexandria database", "space_group": "C2/m", "cell": {"a": 7.193, "b": 12.391, "c": 8.633, "beta": 106.76}, "sites": [["Cs", "4g", 0, 0.1707, 0], ["Bi", "4h", 0, 0.3328, 0.5], ["Pa", "2c", 0, 0, 0.5], ["S", "4i", 0.2547, 0, 0.3182], ["S", "8j", 0.2225, 0.1616, 0.6814]]}}, "notes_on_the_results": {"notes": ["Through its 6 S, Bi shares edges with 3 Bi and 3 Pa. Through its 6 S, Pa shares edges with 6 Bi. That count leaves out Cs.", "The formation energy is relative to bcc Cs, rhombohedral Bi, tetragonal Pa and orthorhombic S₈.", "The magnetic order is undecided, since the lowest states are too close to rank with confidence. The spins lie 7.1 Å or more apart and hardly couple, so they would be paramagnetic at all but the lowest temperatures.", "The band gap runs from the top of the valence bands at the zone-boundary point k = (0, 1, 0) in the majority spin to the bottom of the conduction bands at Γ in the other. The least direct gap within one spin lies at the zone-boundary point k = (0.5, 0.5, 0). r²SCAN puts the filled 5f levels of protactinium too high and the empty ones too low, so the real gap may be much wider than r²SCAN's. Here k is in the reciprocal axes of the conventional cell."]}, "run_times": {"relaxation_and_ground_state": ["The learned potential PET-MAD, first guess at the structure, which DFT may not use (11 atoms): 7 s on 4 vCPUs (AMD EPYC).", "r²SCAN+rVV10 single point, 2 runs (11 atoms): 10 s (48 k-points, light settings) and 19 s (24 k-points, spin-polarised) on 4 vCPUs (Intel Xeon).", "r²SCAN+rVV10 single point, 10 runs (spin-polarised): from 10 s (11 atoms, 48 k-points, light settings) to 30 s (22 atoms, 54 k-points) on 16 vCPUs, summing to 3.1 min.", "r²SCAN+rVV10 relaxation (11 atoms, 48 k-points, spin-polarised, 5 steps): 16 s on 16 vCPUs (Intel Xeon).", "r²SCAN+rVV10 single point with band energies, 3 runs (11 atoms, spin-polarised): from 11 s (40 k-points, bands at 14 k-points) to 38 s (108 k-points, bands at 131 k-points) on 16 vCPUs (Intel Xeon), summing to 72 s.", "r²SCAN+rVV10+SOC single point with band energies, 2 runs (11 atoms, 40 k-points): 30 s (with a search for the band edges over many further k-points) and 41 s (bands at 14 k-points) on 16 vCPUs (Intel Xeon).", "Together these used 95 vCPU-minutes."]}}